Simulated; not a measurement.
{"formula": "C4H5AgN4S2", "space_group": "P-1", "property": "Seebeck coefficient against doping and temperature", "of": {"carriers": "holes"}, "method": {"name": "Boltzmann equation at a constant relaxation time, on r²SCAN's bands with spin–orbit coupling and without rVV10", "program": "The DFT code and BoltzTraP2 26.3.1", "known_error": "In our only tests with gaps over 1 eV in r²SCAN, on three oxides and TiCoSb, whose gaps reach 2.2 eV, it fell short of all 14 measured coefficients, typically by a third."}, "notes": ["BoltzTraP2 interpolated the bands from 112 k-points that symmetry leaves distinct, and misses further points near the edges by about 1 meV.", "Each mass is that of one parabolic band with as many holes and the same conductivity or Seebeck coefficient.", "The values without an axis are for grains of all orientations side by side. In so low a symmetry the axes are the conductivity's principal ones, which are found anew at each doping and temperature.", "While one sign of carrier conducts, the coefficient depends on how the relaxation time changes with energy, and not on its length. The second set of values has scattering in proportion to the density of states, which in doped crystals missed measurements by more, nearly always falling short, and sometimes had the wrong sign.", "The highest power factor is sought among the dopings of 10¹⁷ to 10²¹ per cm³ that give the coefficient the carriers' own sign, and leave the Fermi level within 0.5 eV of the gap.", "Doping only moves the Fermi level in the static crystal's bands, which is crude at 10²¹ per cm³. Phonon drag and polarons are left out, and whether the crystal can be so doped or so heated isn't calculated.", "The remaining notes are on the crystal's structure and ground state.", "r²SCAN+rVV10 puts Cu's and Ag's filled d levels too high, so such a compound's gap is typically 0.6 to 1.1 eV too narrow, and can close."], "caution": "Some of these results are doubtful; see the notes after them.", "values": {"net_doping_per_cm3": [1e+18, 1e+19, 1e+20, 1e+21], "seebeck_coefficient_microvolt_per_K": {"300 K": [681, 483, 285, 88], "600 K": [719, 520, 321, 113], "900 K": [745, 546, 347, 145]}, "seebeck_coefficient_with_scattering_by_density_of_states_microvolt_per_K": {"300 K": [644, 445, 248, 55], "600 K": [697, 499, 300, 95], "900 K": [733, 535, 336, 139]}, "seebeck_coefficient_by_axis_microvolt_per_K": {"best conducting": {"300 K": [677, 479, 280, 81], "600 K": [711, 513, 313, 103], "900 K": [725, 526, 326, 115]}, "second": {"300 K": [676, 478, 280, 89], "600 K": [718, 520, 321, 118], "900 K": [753, 554, 357, 177]}, "third": {"300 K": [732, 534, 337, 130], "600 K": [760, 562, 362, 150], "900 K": [812, 614, 414, 197]}}, "conductivity_over_relaxation_time_1e18_per_ohm_m_s": {"300 K": [0.0048, 0.048, 0.46, 3.4], "600 K": [0.0027, 0.027, 0.26, 2.1], "900 K": [0.0019, 0.019, 0.18, 1.5]}, "conductivity_over_relaxation_time_by_axis_1e18_per_ohm_m_s": {"best conducting": {"300 K": [0.0095, 0.094, 0.91, 6.5], "600 K": [0.0051, 0.051, 0.5, 3.8], "900 K": [0.0033, 0.033, 0.33, 2.6]}, "second": {"300 K": [0.0037, 0.037, 0.36, 2.6], "600 K": [0.0021, 0.021, 0.2, 1.6], "900 K": [0.0014, 0.014, 0.14, 1.2]}, "third": {"300 K": [0.0011, 0.011, 0.11, 1.1], "600 K": [0.00092, 0.0092, 0.091, 0.8], "900 K": [0.00082, 0.0082, 0.082, 0.72]}}, "fermi_level_below_the_valence_band_top_eV": {"300 K": [-0.16, -0.1, -0.04, 0.04], "600 K": [-0.36, -0.24, -0.12, 0.01], "900 K": [-0.58, -0.4, -0.22, -0.02]}, "conductivity_mass_in_electron_masses": {"300 K": [5.9, 5.9, 6.1, 8.2], "600 K": [10, 10, 11, 14], "900 K": [15, 15, 15, 19]}, "seebeck_mass_in_electron_masses": {"300 K": [4.3, 4.3, 4.2, 3.1], "600 K": [2.9, 2.9, 2.8, 2.1], "900 K": [2.3, 2.3, 2.3, 1.9]}, "highest_power_factor_over_relaxation_time_1e10_W_per_m_K2_s": {"300 K": 4.7, "600 K": 3.8, "900 K": 3.6}, "doping_at_that_power_factor_per_cm3": {"300 K": 3e+20, "600 K": 4e+20, "900 K": 5e+20}, "seebeck_coefficient_at_that_power_factor_microvolt_per_K": {"300 K": 190, "600 K": 202, "900 K": 200}, "gap_of_these_bands_eV": 3.29}, "structure": {"cell": {"a": 7.574, "b": 7.357, "c": 7.813, "alpha": 80.87, "beta": 83.92, "gamma": 65.53}, "sites": [["Ag", "2i", 0.0693, 0.4032, 0.3428], ["C", "2i", 0.1867, 0.7992, 0.3857], ["C", "2i", 0.2102, 0.9771, 0.0893], ["C", "2i", 0.2555, 0.4715, 0.9644], ["C", "2i", 0.4505, 0.8555, 0.3256], ["N", "2i", 0.1803, 0.549, 0.8321], ["N", "2i", 0.2805, 0.8819, 0.2602], ["N", "2i", 0.3077, 0.7244, 0.5165], ["N", "2i", 0.471, 0.7597, 0.4823], ["H", "2i", 0.0683, 0.1005, 0.1019], ["H", "2i", 0.2024, 0.8659, 0.0169], ["H", "2i", 0.2807, 0.6555, 0.6354], ["H", "2i", 0.3118, 1.0373, 0.0235], ["H", "2i", 0.4468, 0.0903, 0.7445], ["S", "2i", 0.0369, 0.199, 0.626], ["S", "2i", 0.3646, 0.3664, 0.1462]], "relaxed_in": "r²SCAN+rVV10", "starting_structure": "a measured one from the Crystallography Open Database"}, "ground_state": {"method": "r²SCAN+rVV10", "program": "dft", "energy_above_hull_meV_per_atom": 205, "magnetic_order": "none"}, "notes_on_the_results": {"notes": ["The holes are so heavy that they may hop rather than move in bands, which the calculation assumes.", "The bands have a gap of 3.29 eV, against a gap of 3.30 eV without spin–orbit coupling.", "Within 0.3 eV of their top, the valence bands have maxima at the zone-boundary point k = (0.5, 0.5, 0) (one valley). Here k is in the reciprocal axes of the conventional cell. Valleys with a barrier of under 15 meV between them count as one.", "The remaining notes are on the crystal's structure and ground state.", "The crystal's relaxation moved far from the starting structure.", "Its volume ends 8% smaller and its cell's c ends 7% shorter than in the measured structure from which it began. The calculation leaves out thermal and zero-point expansion."]}, "run_times": {"this_property": ["r²SCAN single point, 2 runs (32 atoms): 6 s (3×3×3 k-mesh) and 14 s (120 k-points) on 16 vCPUs (AMD EPYC).", "r²SCAN single point with band energies, 3 runs (32 atoms, 3×3×3 k-mesh): from 9 s (bands at 30 k-points) to 18 s (bands at 126 k-points) on 16 vCPUs (AMD EPYC), summing to 41 s.", "r²SCAN+SOC single point with band energies, 2 runs (32 atoms, 3×3×3 k-mesh): 46 s (bands at 79 k-points) and 50 s (bands at 61 k-points) on 16 vCPUs.", "BoltzTraP2, band interpolation and Boltzmann transport (32 atoms, 13 bands, 112 irreducible k-points): 4 s on 4 vCPUs (AMD EPYC).", "BoltzTraP2, band interpolation and search for valleys (32 atoms, 13 bands, 112 irreducible k-points): 2 s on 4 vCPUs (AMD EPYC).", "Together these used 42 vCPU-minutes."]}}